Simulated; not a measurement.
{"what": "Modifying a surface, as before an etch: added HF, on a rearranged form of amorphous InGaZnO₄ with OH", "coverage": "2 HF molecules in the cell, which is 1.7 per nm²", "series": "The coverage changes, through 1, 2, 4, 6 and 8 in the cell.", "method": "Plane-wave PAW DFT in our DFT code, with a smooth cutoff centred on 570 eV, a Γ-centred 2×2 mesh, a dipole correction, and Gaussian smearing of 0.02 eV, extrapolated to zero. Slabs and gases were relaxed in r²SCAN+rVV10. RPBE, rev-vdW-DF2 and HSE06 are single points on the r²SCAN+rVV10 structures and lattice, and of those only rev-vdW-DF2 has dispersion. The cell keeps the untreated lattice, so a modified layer can be strained. Energies have no zero-point, thermal or spin–orbit terms, and none is a barrier. Each slab's energy had a search for lower electronic states, spin-polarised ones included (a lighter one in HSE06). Each gas is the lowest of a few shapes, in each functional's own lowest spin, which needn't be the measured ground state.", "starting_surface": "Ga₁₂In₁₂Zn₁₂H₁₄O₅₅, over 116.4 Å². The slab was cut from a glass that the learned potential PET-MAD-S 1.6 quenched from the melt, and that r²SCAN+rVV10 relaxed to zero stress. Its lower part is held, and carries three split water molecules. That potential placed the water, and annealed the slab, and r²SCAN+rVV10 then chose among several forms. This is one patch of 1.2 nm² of one glass, whose sites differ from each other and from other patches'. All that, and any count in its name, describes the surface as it was first made. A further search with nothing added, on learned potentials and then in DFT, found a rearranged form, which is the start here. Its energy against the first, in eV a cell, is -0.44 in r²SCAN+rVV10, -0.20 in RPBE and -0.43 in rev-vdW-DF2. Back bonds broken: 3 Ga–O, 2 In–O and 1 Zn–O. New ones: 2 In–O, 1 Ga–O and 1 Zn–O. A real surface needn't have this form.", "search": "Basin hopping with short anneals, on the learned potentials PET-MAD-XS and PET-MAD-S (1.6), which have no spin, tried 3,793 structures, with the added atoms on the surface, in its bonds and beneath it. From the lowest, 200 more were tried on another learned potential. The lowest from a search that began on the surface as it was first made was a start and a candidate too. The lowest structures with other added elements were also tried here, first on a learned potential. The surface's own atoms could move, but none was added or lost. A structure didn't count if a molecule had come off (but for a hydride that hydrogen bonds hold), if two like added atoms had bonded, if one lay among the held atoms, or if it stood over 6 Å above the starting top. DFT calculated 21 of them and relaxed 15, with PET-MAD-S choosing the optimiser's steps. The lowest in this cell needn't be the real surface's form, nor one that it can reach.", "known_errors": "This surface's values haven't been checked against measurements. On elemental metals, r²SCAN+rVV10 overbound 14 measured adatoms by a mean 12% of their bonds (0.41 eV), and RPBE erred by 5%. Against nine measured enthalpies of reactions among main-group gases, the bare electronic energies were off by a mean 2% (0.16 eV) in r²SCAN+rVV10, 8% in RPBE, 5% in rev-vdW-DF2 and 2% in HSE06. Against four of tungsten's fluorides, which also lack spin–orbit coupling, r²SCAN+rVV10 overbound by a mean 7% (0.9 eV). Removal energies haven't been checked against measurements, and aren't etch rates. They can jump by several eV between coverages, with how well the hole heals. Of about 1,600 whose remaining atoms another calculation also reached, a fifth were over 10% lower with the rest in its lowest known form. RPBE's removal energies can be far below the others'. In one test each on Si, TiN and HfO₂, relaxing the slabs in RPBE at its own volume raised them by 1, 5 and 19% (up to 0.65 eV), which closed under a fifth of that difference. A second search, twice as hard and from another seed, ended over 0.05 eV a cell above or below the first in 3 of 78 plain overlayers, and in 33 of 76 rebuilt layers. Those 33 differed by a median 3% of the mean reaction energy (0.04 eV), and four by over 10%. On the same structures and one k-point, VASP differed from our DFT code by a mean 0.7% in both 173 reaction energies (0.01 eV) and 100 removal energies (0.03 eV). Lower structures can still have been missed. A rebuilt layer's shift of levels depends on the structure that its search ended in, which all the methods share. In 76 such layers a second search moved it by a mean 22% (0.24 eV) in r²SCAN+rVV10, and by up to 2 eV, with a change of sign. It moved 78 plain overlayers' shifts by a mean 4%, and seven of those by 0.05 to 0.5 eV.", "lowest_structure_in_r²SCAN+rVV10": "Back bonds broken in the cell: 1. Added atoms that lie beneath a neighbour, other than H on N, O or a halogen: 0. Still whole: 0 of the 2 HF.", "reaction_energies_eV (negative is downhill)": [{"reaction": "HF(g) → HF(surface, split or whole)", "mean_from_the_starting_surface": {"r²SCAN+rVV10": -1.58, "RPBE": -1.09, "rev-vdW-DF2": -1.37, "HSE06": -1.38}, "methods_on_its_sign": "they agree", "mean_from_1_to_2_in_the_cell": {"r²SCAN+rVV10": -1.56, "RPBE": -1.41, "rev-vdW-DF2": -1.45, "HSE06": -1.54}}], "taking_off_an_atom": {"about": "The energy to take one atom of the surface into the gas, alone or with ligands from within 5 Å. PET-MAD-S ranked up to 12 unlike atoms that have enough within that reach, mostly with only their own and the nearest others, and DFT relaxed what the easiest of those left behind. That had no further search, so each value is an upper bound on its reaction's energy in this cell. A lone atom was taken from a modified site. Bonds and moves are net changes, since a like atom can drop into the hole. Only these products were tried.", "from_this_surface": [{"leaves_as": "ZnF₂(g)", "its_unpaired_electrons_in_r²SCAN+rVV10": 0, "energy_eV": {"r²SCAN+rVV10": 4.2, "RPBE": 2.97, "rev-vdW-DF2": 3.63, "HSE06": 3.77}, "methods_on_the_sign": "they agree", "bonds_cut": {"Zn–O": 4, "Ga–F": 2}, "net_bonds_gained_by_the_rest": {"Ga–O": 4}, "its_ligands": "It had none of its 2 ligands, and took 2 from other atoms.", "atoms_tried": 1, "largest_move_of_the_rest_Å": 2.61}, {"leaves_as": "H₂O(g)", "its_unpaired_electrons_in_r²SCAN+rVV10": 0, "energy_eV": {"r²SCAN+rVV10": 2.13, "RPBE": 1.62, "rev-vdW-DF2": 1.91, "HSE06": 2.02}, "methods_on_the_sign": "they agree", "bonds_cut": {"Zn–O": 2, "O–H": 1}, "net_bonds_gained_by_the_rest": {"Ga–F": 1}, "its_ligands": "It had 1 of its 2 ligands, and took 1 from other atoms.", "atoms_tried": 12, "largest_move_of_the_rest_Å": 0.73, "with_the_rest_in_its_lowest_known_form": {"about": "Another calculation reached a lower structure of the remaining atoms, by taking H₂O off the surface with added HF (2 in the cell), in another structure of that surface. Getting there from this one may take several hops, which weren't calculated.", "energy_eV": {"r²SCAN+rVV10": 1.67, "RPBE": 1.14, "rev-vdW-DF2": 1.48, "HSE06": 1.48}}}]}, "the_modified_layer": {"about": "All in r²SCAN+rVV10, as means over each group. For the surface's own atoms, two numbers are the values before and after the modification. Bonds are judged by distance. A back bond joins two of the starting surface's atoms, other than H and terminal groups, and counts as broken once it's 25% longer or another atom has gone into it. ICOHP (more negative for a stronger covalent bond, and not a bond energy) and the bond order ICOBI come from our DFT code's own, still provisional projection, and compare only between bonds of the same elements. Bader's charges are left out where their basins are in doubt. Löwdin's depend on the projection, and show only trends.", "added_atoms": [{"atoms": "2 F, bonded to 1 Ga", "height_over_those_Å": 1.39, "Bader_charge_e": -0.77, "Löwdin_charge_e": -0.52, "F–Ga": {"length_Å": 1.809, "ICOHP_eV": -6.19, "ICOBI": 0.56}}, {"atoms": "2 H, bonded to 1 O", "height_over_those_Å": -0.02, "Bader_charge_e": 0.61, "Löwdin_charge_e": 0.4, "H–O": {"length_Å": 0.977, "ICOHP_eV": -9.23, "ICOBI": 0.76}}], "lowest_and_highest_added_atom_over_the_starting_top_Å": [-3.1, -0.12], "mean_distance_to_the_nearest_like_added_atom_Å": {"F": 3.19, "H": 4.96}, "the_surface's_atoms": [{"atoms": "2 Ga, bonded to 1 F of the added atoms", "rise_Å": 0.41, "Bader_charge_e": [1.91, 2.02], "change_of_Löwdin_charge_e": 0.09, "back_bonds_an_atom": {"before": 4.0, "kept": 3.5, "broken": 0.5}, "kept_back_bonds": {"to": "O", "length_Å": [1.858, 1.915], "ICOHP_eV": [-6.09, -5.32], "ICOBI": [0.663, 0.553]}}, {"atoms": "2 O, bonded to 1 H of the added atoms", "rise_Å": -0.34, "Bader_charge_e": [-1.27, -1.27], "change_of_Löwdin_charge_e": 0.09, "back_bonds_an_atom": {"before": 2.5, "kept": 2.5}, "kept_back_bonds": {"to": "Ga, Zn", "length_Å": [1.87, 2.027], "ICOHP_eV": [-5.47, -3.57], "ICOBI": [0.618, 0.375]}}], "broken_back_bonds_in_the_cell": 1}, "levels_eV": {"about": "The edges are the highest filled and lowest empty levels on the mesh, from the vacuum over the top face. The whole slab's are often states of its untreated back, so the upper half's take only levels with a third or more of their weight above about the starting slab's middle, and can jump by 1 eV or more as a level crosses that share. They are a thin slab's, which may be surface states, and aren't the bulk's ionisation energy or electron affinity.", "edges": {"r²SCAN+rVV10": {"before": {"whole_slab": [-6.23, -4.21], "upper_half": [-6.33, -4.21]}, "after": {"whole_slab": [-6.01, -4.25], "upper_half": [-6.55, -4.25]}}, "HSE06": {"before": {"whole_slab": [-6.98, -3.91], "upper_half": [-7.24, -3.91]}, "after": {"whole_slab": [-6.72, -3.94], "upper_half": [-7.45, -3.94]}}}, "rise_of_the_vacuum_level_over_the_held_atoms'_potential": {"r²SCAN+rVV10": 0.01, "RPBE": 0.03, "rev-vdW-DF2": 0.02, "HSE06": 0.0}}, "other_structures": {"others_that_r²SCAN+rVV10_relaxed_to_within_0.01_to_0.2_eV_a_cell": 7, "some_with_other_sites_or_bonds (which needn't be the next lowest)": [{"r²SCAN+rVV10_energy_above_this_one_eV_a_cell": 0.29, "added_atoms": "2 F bonded to 1 Ga; 2 H bonded to 1 O. Broken bonds of the surface's own: 0. New ones: 1."}]}, "structure": {"about": "Relaxed in r²SCAN+rVV10, in Cartesian Å, and without its 48 deepest atoms.", "cell": [[10.829, 0.0, 0.0], [0.318, 10.751, 0.0], [0.0, 0.0, 32.0]], "added": ["H 10.54 6.51 13.84", "F 5.96 3.17 13.73", "F 8.50 5.10 13.71", "H 6.76 5.33 10.86"], "others": ["H 11.00 10.40 13.83", "H 0.84 4.19 13.79", "O 10.16 10.19 13.41", "H 5.73 0.06 13.06", "H 4.29 3.48 13.03", "H 9.40 3.12 12.97", "O 0.60 3.87 12.91", "O 10.49 6.69 12.89", "H 3.25 0.37 12.76", "O 2.30 0.58 12.69", "O 8.70 2.55 12.61", "O 5.77 10.03 12.57", "H 3.48 8.75 12.54", "Ga 7.12 3.46 12.39", "Zn 10.13 8.58 12.32", "O 3.70 3.64 12.27", "Ga 8.48 6.21 12.26", "O 8.25 8.03 12.07", "Zn 9.39 0.76 12.03", "O 6.85 5.25 11.84", "In 1.93 2.46 11.80", "O 3.00 8.61 11.72", "Ga 0.38 5.21 11.53", "Ga 7.12 9.42 11.52", "H 2.10 7.16 11.38", "Zn 1.79 10.19 11.17", "O 0.28 1.22 11.17", "O 1.80 6.28 11.05", "O 6.29 2.61 10.96", "O 7.94 0.02 10.93", "O 9.50 5.45 10.89", "O 11.02 9.10 10.73", "Ga 4.60 3.25 10.64", "O 1.12 3.91 10.31", "O 3.42 1.92 10.25", "O 6.13 8.52 10.21", "Zn 4.19 8.67 10.20", "O 4.41 4.62 9.47", "In 7.34 1.47 9.46", "In 10.66 2.17 9.40", "O 2.86 10.19 9.40", "O 8.82 3.07 9.39", "O 7.24 5.72 9.27", "In 2.48 5.43 9.23", "Ga 8.93 4.93 9.12", "Ga 10.29 9.30 9.10", "Ga 7.13 7.54 9.03", "O 3.35 7.42 8.92", "Ga 2.82 1.14 8.72", "O 9.83 0.31 8.52", "O 8.78 8.28 8.45", "O 10.43 5.44 8.20", "Zn 5.90 4.63 8.16", "O 1.41 2.14 8.09", "O 6.64 0.13 8.02", "Zn 2.42 8.98 7.97", "O 6.47 2.80 7.96"]}, "run_times": ["r²SCAN+rVV10 relaxation of the starting surface in our DFT code, with other functionals' single points, 2 runs (105 atoms): 732 to 1,729 s each on 16 vCPUs (AMD EPYC, Intel Xeon).", "r²SCAN+rVV10 relaxations of a gas in our DFT code, with other functionals' single points, 3 runs (2 to 3 atoms): 800 to 1,851 s each on 8 vCPUs (AMD EPYC, Intel Xeon).", "r²SCAN+rVV10 relaxations with the treatment undone, in our DFT code (105 atoms): 274 s on 16 vCPUs (Intel Xeon).", "HSE06 single points in our DFT code, from r²SCAN+rVV10's states, 2 runs (105 to 109 atoms): 1,409 to 2,068 s each on 32 vCPUs (AMD EPYC 9755, Intel Xeon).", "basin hopping on the learned potentials PET-MAD-XS and PET-MAD-S (1.6), 2 runs (109 atoms): 1,386 to 1,435 s each on 16 vCPUs (AMD EPYC).", "random changes to structures, with no calculation: 11 s on 4 vCPUs (AMD EPYC).", "relaxations with a learned potential, and not DFT, 2 runs (109 atoms): 1 to 25 s each on one shared H100.", "r²SCAN+rVV10 relaxations of a coverage's candidates in our DFT code, with other functionals' single points (109 atoms): 3,983 s on 16 vCPUs (AMD EPYC).", "r²SCAN+rVV10 relaxations of the surfaces that products leave behind, in our DFT code, with other functionals' single points (106 atoms): 1,620 s on 16 vCPUs (AMD EPYC)."]}